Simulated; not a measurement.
{"formula": "Er3Os", "space_group": "Pnma", "property": "optical response and colour of a metal", "method": {"name": "r²SCAN", "program": "our DFT code", "known_error": "In our tests on 21 metals, its reflectance near 633 nm missed the measured one by 4 percentage points in the median, but by 19 to 28 in copper, TiN and AuAl₂, and in an earlier test by 38 in VN."}, "notes": ["The spectrum is that of independent particles, without local fields or spin–orbit coupling. The free electrons' damping isn't calculated, but taken as 0.1 eV. The transitions between bands are smeared by 0.1 eV, and their lifetimes, which would smooth peaks and dips, are left out.", "A reflectance is a flat surface's at normal incidence, and the colour is that of its mirror reflection in daylight. They and ε are means over polarisations. The film is free-standing and has that mean ε, and the sunlight is AM1.5G. The sphere is far smaller than the wavelength, and a value for a range is a mean over photon energy.", "The 4f electrons of Er are held in the core, so every transition from or to them is missing.", "The lowest plasmon is taken as the first energy at which ε₁ rises through zero with an ε₂ under 2, or under 5 if that zero is sharp. The strongest peak of energy loss can lie far higher. Over 8 eV ε₁ often grazes zero, so the plasmon can be many eV wide, and another zero could have counted. Its energy hasn't been tested against measurement.", "The remaining notes are on the crystal's structure and ground state.", "Er is calculated as trivalent, with its 4f electrons held in the core, so their moment and levels are left out. Its PAW file is pslibrary's, regenerated with an added f projector that was set by agreement with VASP.", "The ground state's values with spin–orbit coupling are our DFT code's without it, plus the changes that VASP finds in r²SCAN, since our DFT code can't add it with our PAW files that hold 4f electrons in the core."], "structure": {"cell": {"a": 7.306, "b": 8.899, "c": 6.245}, "sites": [["Er", "4c", 0.0411, 0.25, 0.1271], ["Er", "8d", 0.1739, 0.0628, 0.6686], ["Os", "4c", 0.3835, 0.25, 0.9643]], "relaxed_in": "r²SCAN", "starting_structure": "a calculated one from the Materials Project"}, "values": {"unscreened_plasma_energy_of_free_electrons_eV": 2.1, "polarisation_of_plasmon_and_onset": "none, as they are those of the mean ε", "lowest_plasmon_eV": 13.62, "interband_onset_eV": null, "reflectance_percent": {"450 nm": 51, "550 nm": 52, "633 nm": 51, "650 nm": 51}, "permittivity_at_633_nm": {"ε1": 3.8, "ε2": 21}, "interband_ε2": {"0.5 eV": 71, "0.75 eV": 49, "1 eV": 37, "1.25 eV": 25, "1.5 eV": 18, "2 eV": 20, "3 eV": 16, "5 eV": 6.7}, "colour_CIELAB": {"L*": 77, "a*": 0, "b*": 1, "C*": 1}, "sunlight_absorbed_by_an_opaque_piece_percent": 45, "daylight_through_a_10_nm_film_percent": 23, "width_of_hyperbolic_range_eV": 0.0, "absorption_of_a_small_sphere_in_water_um2_per_um3": {"400 to 700 nm": 14, "700 to 1350 nm": 5.9}, "mean_interband_ε2_from_800_to_2500_nm": 37}, "ground_state": {"method": "r²SCAN", "program": "our DFT code", "energy_above_hull_meV_per_atom": 0, "magnetic_order_without_4f_moments": "none"}, "notes_on_the_results": {"notes": ["The mean ε₁ first rises through zero at 0.30 eV, but with an ε₂ of 116 that is too damped to count as a plasmon. The lowest zero that is sharp, or has little loss, is the plasmon at 13.62 eV.", "The mean ε₂ of the transitions between bands is already over 1 at 0.3 eV, the lowest energy that is looked at, so no onset is given. A clear window, in which it stays under 1 just above the plasmon, is looked for only where the plasmon lies under 5 eV.", "At 633 nm, depending on the polarisation, it reflects 54% along a, 51% along b and 50% along c, a contrast of 4 points.", "The absorption of a small sphere of it in water has no strong, clear peak between 0.5 and 5 eV, but rises to 83 μm² per μm³ by 5 eV. The sphere's plasmon needs ε₁ near −3.5 and a small ε₂.", "From 2.19 eV to 2.97 eV, ε₁ is negative for one polarisation and positive for another, and that is the widest of several such stretches. But to count as hyperbolic it has to be larger in size than ε₂ in both, and no such range is 0.05 eV wide. Within that stretch it comes nearest at 2.52 eV, where ε is −1.9 + 19i along a, 3.3 + 18i along b and 0.13 + 15i along c."]}, "run_times": {"this_property": ["Our DFT code, r²SCAN single point with independent-particle optics (16 atoms, 160 k-points, 192 empty bands): 45 min on 16 vCPUs (AMD EPYC)."]}}